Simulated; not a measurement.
{"material": "amorphous Al₅₅Ba₃₅B₁₀ oxide", "nominal_atomic_percent": {"Al": 23.66, "B": 4.3, "Ba": 15.05, "O": 56.99}, "how_its_cells_were_made": "The learned potential PET-MAD-S 1.6 cooled 6 melts of about 100 atoms (starting temperature 4000 to 4400 K) at 110 to 120 K/ps, with its pressure corrected to DFT's, to 45% of their starting temperature, and then to 300 K in a few ps. VASP, in r²SCAN+rVV10 without spin, then relaxed each glass's atoms and volume at 0 K. Springs kept the hot anions from pairing. So fast a quench leaves more disorder than a real glass has, and the composition may really crystallise or unmix.", "cell": "Number 3 of 6. One cell's values scatter about the glass's.", "atoms_in_the_cell": {"Al": 24, "B": 4, "Ba": 15, "O": 57}, "structure": {"method": "A learned potential's quench, last relaxed in r²SCAN+rVV10 by our DFT code.", "cubic_cell_side_angstrom": 11.505, "positions_angstrom": {"Al": [[10.97, 11.16, 3.83], [10.89, 11.12, 0.43], [2.27, 10.95, 10.16], [1.54, 6.81, 3.54], [7.38, 4.09, 6.09], [9.23, 6.09, 5.9], [2.35, 9.81, 7.33], [6.35, 6.98, 0.94], [4.53, 0.1, 8.24], [5.4, 0.14, 10.8], [3.59, 5.01, 4.81], [5.25, 3.26, 3.08], [4.11, 2.45, 0.29], [4.5, 8.83, 10.91], [11.1, 8.23, 7.88], [0.64, 5.64, 8.96], [6.72, 3.66, 0.4], [7.98, 6.09, 3.49], [1.92, 6.86, 6.5], [9.23, 1.61, 5.98], [4.72, 2.5, 5.92], [10.82, 7.78, 4.62], [10.28, 4.1, 7.24], [10.66, 5.3, 2.13]], "B": [[3.2, 9.09, 3.06], [1.95, 10.7, 4.52], [5.24, 9.01, 8.06], [8.29, 0.4, 0.36]], "Ba": [[5.52, 7.64, 4.94], [0.09, 3.36, 11.24], [8.85, 5.8, 10.31], [7.8, 9.58, 9.88], [3.36, 5.44, 0.99], [0.81, 3.27, 4.81], [8.59, 9.89, 6.18], [3.4, 3.79, 8.73], [0.82, 7.8, 11.47], [7.35, 2.23, 8.98], [10.88, 0.49, 8.66], [5.83, 11.41, 2.53], [9.02, 2.4, 2.65], [9.03, 8.78, 1.95], [2.02, 1.1, 1.93]], "O": [[1.43, 8.3, 7.49], [3.75, 0.36, 9.82], [10.18, 9.67, 8.14], [6.06, 11.5, 9.05], [10.65, 9.48, 4.21], [4.44, 0.79, 0.71], [4.73, 7.51, 0.49], [9.75, 0.59, 4.63], [6.88, 7.16, 2.67], [5.91, 3.53, 6.81], [2.4, 10.14, 5.64], [8.62, 0.62, 7.27], [4.5, 9.25, 3.28], [3.28, 3.56, 5.75], [11.1, 0.07, 2.12], [5.07, 4.83, 3.9], [6.6, 2.88, 2.01], [1.78, 5.45, 10.25], [2.56, 7.92, 2.66], [9.55, 0.62, 11.22], [4.25, 1.36, 7.14], [7.67, 7.72, 0.05], [10.47, 9.49, 0.08], [5.17, 8.41, 9.27], [8.59, 4.79, 7.32], [7.15, 0.72, 11.21], [5.16, 1.97, 4.29], [9.14, 7.2, 4.34], [2.57, 2.82, 11.12], [10.59, 4.99, 5.74], [10.96, 4.3, 8.84], [2.27, 5.26, 3.65], [2.34, 10.23, 3.25], [1.5, 5.49, 7.45], [6.29, 8.89, 7.21], [10.19, 7.56, 6.47], [11.37, 6.8, 2.94], [4.13, 9.89, 7.69], [3.49, 6.49, 5.81], [10.59, 2.44, 6.78], [3.91, 3.13, 1.93], [8.27, 11.31, 1.59], [1.66, 10.88, 8.49], [8.22, 2.82, 5.26], [6.19, 5.29, 0.6], [11.13, 7.07, 9.16], [1.0, 7.4, 5.09], [2.83, 9.41, 10.79], [7.55, 5.61, 5.18], [0.91, 0.12, 11.13], [1.05, 0.25, 4.46], [8.27, 3.5, 11.11], [8.98, 5.06, 2.59], [5.63, 10.04, 11.43], [10.79, 5.72, 0.45], [11.4, 3.7, 2.38], [5.42, 3.02, 10.78]]}}, "density": {"method": "The volume that VASP's r²SCAN+rVV10 gave after the learned potential's quench.", "known_error": "It was 4% from the measured density (root mean square) in 45 oxide glasses and dense films.", "g_per_cm3": 3.99}, "thermal_conductivity": {"method": "Calculated by the harmonic theory of Allen and Feldman, in r²SCAN+rVV10 without spin, by our plane-wave PAW DFT code. That relaxed the cell's atoms again at its volume, to 0.003 eV/Å, and found its force constants by perturbation theory, at 500 eV and Γ. They were interpolated to 4×4×4 wavevectors, with the long-ranged forces of the Born charges. A mode's diffusivity sums its couplings to the others by the heat flux, and we gave that sum's delta function a Gaussian's standard deviation of 1.2 meV, which is four spacings of the lower half of the modes. The modes have Bose–Einstein statistics, and the structure is frozen at every temperature. Anharmonicity, the long free paths of sound waves, any electrons' heat and a film's interfaces are left out.", "known_error": "It usually reads low, and it failed its check on films. For about 55 bulk oxide glasses at room temperature, it gave a median 0.8 of the measured value, and 0.65 to 1.1 for eight in ten. About a quarter of those were measured as diffusivities, which we multiplied by our own heat capacities. For 19 oxide and nitride films the median was 0.8 too, but that range was 0.5 to 1.6, and it predicted the changes between one laboratory's films no better than assuming none. In–Zn and In–Ga–Zn oxides read 0.45 to 0.75, and no oxide of Hf or Zr could be checked. Other temperatures are nearly unchecked, and the cold values can be much lower still, as Si₃N₄'s was at 100 K.", "at_300_k_w_per_m_k": 0.609, "along_x_y_and_z_at_300_k_w_per_m_k": [0.58, 0.66, 0.588], "by_temperature_w_per_m_k": {"100 K": 0.321, "150 K": 0.434, "200 K": 0.514, "250 K": 0.569, "300 K": 0.609, "400 K": 0.661, "500 K": 0.69, "600 K": 0.708}}, "dielectric_response": {"method": "Perturbation theory in r²SCAN+rVV10 by our DFT code, on a shifted 2×2×2 mesh, with the ions' part from the harmonic modes at Γ. One soft mode can dominate that part in a cell.", "known_error": "These weren't themselves checked against measurements. In 356 oxide cells both constants were a median 2% above those of a method in VASP, whose static constant erred by about 25% against measured oxides. That one was 1.6 to 1.8 times too high for five of nine films with much La or Zr, and only 0.4 to 0.6 of the four highest measured constants, those of Nb₂O₅, SrTa₂O₆, LaLuO₃ and a bismuth borate.", "electronic_dielectric_constant": 2.9, "static_dielectric_constant": 9.36, "mean_born_charges_e": {"Al": 2.54, "B": 2.11, "Ba": 2.61, "O": -1.9}}, "run_times": ["r²SCAN+rVV10 relaxation, perturbation theory with a field and Allen–Feldman sums in our DFT code (100 atoms): 444 s on 16 vCPUs (AMD EPYC)."]}